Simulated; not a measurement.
{"fragment": "SiHCl", "formula": "SiHCl", "covered_by": "Si*, 16 in the cell, or 13.7 a nm²", "face": "CoSi(100)", "about": "Part of a network of reactions for the thermal atomic layer deposition of CoSi on itself. The slab was cut from the crystal at rev-vdW-DF2's lattice (a = 4.419 Å), and is 7.5 Å thick, with its lowest 50% of atoms held and Co and Si outermost. In rev-vdW-DF2 it had the lowest surface energy, by only 1 to 3%, of 29 endings of 6 low-index faces that aren't polar, each in its smallest cell, at chemical potentials midway between those of the film's equilibria with its two neighbouring solids. In rev-vdW-DF2's tests of this slab with Cl, CO and an adatom, a finer k-mesh than the energies' moved an energy of adsorption by up to 0.008 eV (0.5%), a wider cell (where the site was the same) by 0.005 eV (0.3%), and more held layers by 0.01 eV (0.7%), where the percentages are of those energies' mean size. The clean slab has no moment in rev-vdW-DF2, but r²SCAN+rVV10 has a magnetic state that is 20 meV an atom lower, which isn't used.", "method": "Plane-wave PAW DFT in our DFT code. rev-vdW-DF2 made the structures and vibrations, from starts that learned potentials proposed, and r²SCAN+rVV10, optB88-vdW and RPBE are single points on those structures. optB88-vdW is close kin to rev-vdW-DF2, so their agreement shows little. RPBE has no dispersion, so it binds large fragments too weakly, to the slab and to each other. A star marks what is adsorbed. Energies are electronic, with no zero-point energy unless they say so. PET-MAD ran with D3 dispersion. The slab is Co48Si48, with its lowest 48 atoms held, in a cell of 1.17 nm² by 25 Å, with a dipole correction. Its k-mesh is 2×2 shifted for structures and 3×3 for energies, which are extrapolated from a Gaussian smearing of 0.2 eV. Each energy had a search for lower electronic states. rev-vdW-DF2's also tested for a magnet, and the other methods have spin only where it found one. In a bond or a structure the slab's atoms are marked (s) and the layer's (l), and z is from the slab's highest atom under the layer alone. Atoms count as bonded within 1.22 times the sum of their covalent radii plus 0.1 Å, and hollows of different stacking aren't told apart. Wavenumbers are with the slab held still, so by the reduced mass the stretch of a bond to one of its atoms is too low, by up to about half where that atom is much the lighter. The layer is held still too, so the stretch of a heavy atom's bond to one of its light atoms can be several times too low. The layer serves as the surface. Its atoms stay near their places in the lowest arrangement found in which all touch the slab, and none of the slab's moves by over about 1.8 Å. Each energy is taken against that layer alone. Whatever the equation names is added to the whole layer. Whether such a layer would form, or last at a process's temperature, isn't tested here.", "the_layer_alone_in_rev-vdW-DF2": {"copies_by_their_bonds": {"Si to 1 Co and 1 Si": 6, "Si to 2 Co and 1 Si": 3, "Si to 1 Co": 2, "Si to 2 Co and 2 Si": 2, "Si to 1 Si": 2, "Si to 2 Co and 3 Si": 1}, "contacts_of_bonding_length_between_copies": {"Si–Si": 22}}, "known_errors": ["Against 9 binding energies of H, O and small molecules on Ru, Rh and Ir, derived from measurements, the mean absolute error was 0.33 eV (29% of the mean size) in rev-vdW-DF2, 0.49 (43%) in r²SCAN+rVV10, 0.33 (29%) in optB88-vdW and 0.29 (25%) in RPBE. In rev-vdW-DF2, all of them were too strong. RPBE's error is mostly that of NH₃ and two alkanes, which it binds too weakly or not at all. In rev-vdW-DF2, 7 differences between them of over 0.2 eV (0.61 on average) were 25% off, and 100% had the right sign. So rev-vdW-DF2 missed our pass mark (0.2 eV and 25%, with differences under 50% off and 85% right in sign). Trends between faces are barely tested. No measured case had a halogen, a precursor or a large ligand, or was on Mo or a compound.", "That check is of clean faces. Among spectators only two values were checked, water's binding among O on Ru and CO's barrier to burning among O on Rh (with 0.44 of a layer, against the measured 0.5), and the mean absolute error was 0.18 eV (20% of the mean size) in rev-vdW-DF2, 0.33 (37%) in r²SCAN+rVV10, 0.18 (21%) in optB88-vdW and 0.27 (30%) in RPBE. These are too few for a pass.", "A lower arrangement may exist. A fragment that is no step's reactant has seldom had such a start.", "Of 161 random states and tops on covered faces, a search twice as long from another seed found one lower by over 0.1 eV for 29 (18%), by 1.12 eV at most, and only a higher one for 25. It found one for 1 of the 2 that had none.", "In 14 random cases with no spin in the narrower cells, VASP's r²SCAN+rVV10 gave the saddles' heights over their two ends within 0.008 eV of this program's on average (1.0% of their mean size), and 0.04 eV at worst."], "search": "The learned potential PET-MAD relaxed 40 starts, and then 16 changes to the lowest. Another learned potential relaxed the lowest again, with more starts. DFT relaxed 4 of the proposed structures.", "reaction": "SiH4(g) + HCl(g) → SiHCl* + 2 H2(g)", "its_energy_eV": {"covered": {"rev-vdW-DF2": -1.28, "optB88-vdW": -1.27, "RPBE": -0.77, "signs": "agree"}, "clean": {"rev-vdW-DF2": -1.8, "r²SCAN+rVV10": -1.97, "optB88-vdW": -1.67, "RPBE": -1.05}}, "rise_from_the_clean_face_eV": {"rev-vdW-DF2": 0.52, "optB88-vdW": 0.4, "RPBE": 0.29, "signs": "agree"}, "in_rev-vdW-DF2": {"bonded": "Si to 2 Si", "bonded_on_the_clean_face": "Si to 2 Co and 3 Si; Cl to 1 Co", "bonds_to_the_slab_Å": {"Si1–Si(l)": [2.37, 2.38]}, "own_bonds_Å": {"Si1–H2": 1.5, "Si1–Cl3": 2.1}, "bader_charge_e": -0.05, "bader_charges_e": {"Si1": 1.31, "H2": -0.62, "Cl3": -0.75}, "work_function_eV": {"the_layer_alone": 4.54, "with_it": 4.72}, "wavenumbers_cm-1": "45 63 130 250 291 486 572 708 2094", "structure_Å": "Si1 0.00 0.00 3.51; H2 -1.08 0.60 4.36; Cl3 1.52 -0.61 4.83; Si(l) 0.35 1.61 1.81; Si(l) -0.74 -1.73 2.05"}, "run_times": ["a search for a fragment's layers with the learned potential PET-MAD (120 atoms): 4,148 s on 16 vCPUs (AMD EPYC).", "anneals by molecular dynamics, and relaxations with a learned potential, and not DFT (112 atoms): 157 s on one shared H100.", "relaxations with a learned potential, and not DFT, 2 runs (112 to 115 atoms): 2 to 16 s each on one shared H100.", "rev-vdW-DF2 relaxation of a slab in our DFT code, 9 runs (112 to 115 atoms): 84 to 260 s each on 16 vCPUs (AMD EPYC, Intel Xeon).", "rev-vdW-DF2 single point on a slab in our DFT code, with a search for lower electronic states, 5 runs (112 to 115 atoms): 29 to 1,493 s each on 16 vCPUs (AMD EPYC, Intel Xeon).", "a search for a fragment's poses with the learned potential PET-MAD (115 atoms): 246 s on 16 vCPUs (AMD EPYC).", "r²SCAN+rVV10 single point on a slab in our DFT code, with a search for lower electronic states, 2 runs (112 to 115 atoms): 271 to 573 s each on 16 vCPUs (Intel Xeon).", "optB88-vdW single point on a slab in our DFT code, with a search for lower electronic states, 2 runs (112 to 115 atoms): 139 to 213 s each on 16 vCPUs (Intel Xeon).", "RPBE single point on a slab in our DFT code, with a search for lower electronic states, 2 runs (112 to 115 atoms): 55 to 79 s each on 16 vCPUs (Intel Xeon).", "rev-vdW-DF2 force constants of an adsorbate by finite differences in our DFT code (115 atoms): 248 s on 16 vCPUs (AMD EPYC)."]}